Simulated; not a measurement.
{"formula": "Fe2Rh3", "space_group": "I4/mmm", "property": "electric field gradients and quadrupole couplings", "method": {"name": "r²SCAN", "program": "dft", "known_error": "In our tests on 74 crystals, none a known magnet or with a U, 83 quadrupole couplings lay typically 10% from the measured ones, but small ones can be far off, and in four salts with nearly degenerate d orbitals Fe's Mössbauer splittings were mostly 1.6 to 3 times too large."}, "notes": ["The gradients are for atoms at rest. Vzz is the tensor's principal value of largest size. A site's number counts its element's sites in the structure's order.", "The gradients are those of the magnetic state, whose order, uneven filling of the orbitals or slight distortion can give a site a gradient or an asymmetry that the structure's symmetry forbids. Where it makes a site's atoms differ, the largest is given.", "The remaining notes are on the crystal's structure and ground state.", "r²SCAN puts the magnetic metals Cr, Fe and Co too low in energy beside many of their compounds, so one that has been made can seem unstable, most of all where that element is among its competing phases.", "r²SCAN can give a metal moments that are too large, or that the real one lacks, and can choose the wrong order."], "caution": "Some of these results are doubtful; see the notes after them.", "values": {"sites": {"Fe": {"Vzz_1e21_V_per_m2": 0.82, "asymmetry": 0.0, "Vzz_axis": "along c"}, "Rh1": {"Vzz_1e21_V_per_m2": 0.86, "asymmetry": 0.0}, "Rh2": {"Vzz_1e21_V_per_m2": 2.2, "asymmetry": 0.0}}}, "structure": {"cell": {"a": 2.978, "c": 15.386}, "sites": [["Fe", "4e", 0, 0, 0.4003], ["Rh", "2a", 0, 0, 0], ["Rh", "4e", 0, 0, 0.1907]], "relaxed_in": "r²SCAN", "starting_structure": "a calculated one from the Alexandria database"}, "ground_state": {"method": "r²SCAN", "program": "dft", "energy_above_hull_meV_per_atom": 12, "magnetic_order": "ferromagnetic"}, "notes_on_the_results": {"notes": ["By Löwdin's projections, Fe's d orbitals hold 6.40 electrons, and dxy + dx²−y² − (dxz + dyz)/2 − dz² is +0.03, with z along the axis of Vzz. These counts move charge from anions to cations, so they compare only between sites with like neighbours, and to about 0.03 electron. A positive imbalance makes Vzz more positive, but uneven p orbitals, which aren't counted, often outweigh it.", "At Rh1 and Rh2, a coarser mesh of k-points may change the gradient by up to a quarter, or by 0.04 × 10²¹ V/m² where it is small.", "The remaining notes are on the crystal's structure and ground state.", "The crystal's relaxation moved far from the starting structure.", "The ground state leaves out spin–orbit coupling, which is strong on Rh, and can change or remove the moments, and with them the order and any gap."]}, "run_times": {"this_property": ["r²SCAN single point with electric field gradients (5 atoms, 6,561 k-points, spin-polarised): 34 s on 16 vCPUs (AMD EPYC).", "r²SCAN single point with electric field gradients (5 atoms, 2,700 k-points, spin-polarised): 65 s on 4 vCPUs (AMD EPYC).", "r²SCAN single point (5 atoms, 1,600 k-points, spin-polarised): 45 s on 4 vCPUs (AMD EPYC).", "Together these used 16 vCPU-minutes."]}}